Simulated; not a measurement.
{"formula": "Hg2CdSe2S", "space_group": "Cmc2_1", "property": "surface energy and work function", "of": {"face": "(1 1 0)", "terminations": ["Hg2Se2, with HgCdSeS at 2.16 Å beneath it as cut", "HgCdSeS, with HgCdSeS at 2.08 Å beneath it as cut"]}, "method": {"name": "r²SCAN+rVV10 on a slab", "program": "dft", "known_error": "In our r²SCAN tests, work functions were 0.2 eV too low on average and up to 0.7 (37 faces of 16 crystals), and five elements' mean surface energies within 21% of measurement; compounds' are untested."}, "notes": ["The surface stress is rough: in our test on one face of a metal, it went from 0.8 to 1.9 N/m with the mesh and the thickness.", "The cut breaks 3.9 Hg–Se (2.66 Å), 1.9 Cd–Se (2.64 Å) and 1.9 Hg–S (2.56 Å) bonds per nm², for the two new faces together.", "The slab's two sides differ, so its energy and stress are their means, and any pair of numbers is in the order of the terminations.", "The slab is bare and stoichiometric. A learned potential (PET-OMat) chose its cut and starting positions, from which r²SCAN+rVV10 relaxed it, with its middle held. A reconstruction may have been missed, and no other thickness was tried.", "The values leave out spin–orbit coupling."], "caution": "Some of these results are doubtful; see the notes after them.", "values": {"mean_surface_energy_J_per_m2": 0.33, "work_function_eV": null, "mean_tensile_surface_stress_averaged_over_directions_N_per_m": 0.2, "outer_atoms_move_out_from_slab_middle_A": [{"Hg": -0.51, "Se": 0.16}, {"Cd": -0.56, "S": 0.07, "Hg": -0.4, "Se": 0.18}]}, "structure": {"cell": {"a": 12.823, "b": 7.397, "c": 6.99}, "sites": [["Hg", "8b", 0.1622, 0.1732, 0], ["Cd", "4a", 0, 0.3433, 0.4815], ["Se", "8b", 0.1637, 0.1685, 0.618], ["S", "4a", 0, 0.3398, 0.1191]], "relaxed_in": "r²SCAN+rVV10", "starting_structure": "a calculated one from the Alexandria database", "slab": {"atoms": 24, "thickness_A": 12.8, "surface_cell": {"a": 6.99, "b": 7.4, "gamma": 90.0}}}, "ground_state": {"method": "r²SCAN+rVV10", "program": "dft", "energy_above_hull_meV_per_atom": 39, "magnetic_order": "none"}, "notes_on_the_results": {"notes": ["The crystal has next to no gap, but the slab has one of 1.03 eV, and its Fermi level is taken at the middle of that. So its levels are unreliable, and aren't given as values.", "The atoms of so soft a crystal can stay where the learned potential left them, with forces under the limit, so the outer atoms' moves are unsure.", "Another cut of this face gives 0.37 J/m².", "The remaining notes are on the crystal's structure and ground state.", "In r²SCAN+rVV10, a gap as narrow as this crystal's is often half the real one, or less."]}, "run_times": {"this_property": ["The learned potential PET-OMat, first guess at the structure, which DFT may not use (12 atoms): 10 s on 4 vCPUs (AMD EPYC).", "The learned potential PET-OMat, screening and relaxations of candidate slabs, 3 runs (at most 112 atoms): from 52 s (1 face) to 11 min (12 faces) on 16 vCPUs, summing to 13 min.", "r²SCAN+rVV10 relaxation in a fixed cell (24 atoms, 30 k-points, cell with vacuum, 4 steps): 4.0 min on 4 vCPUs (Intel Xeon Platinum 8488C).", "r²SCAN+rVV10 single point, 2 runs: 49 s (12 atoms, 704 k-points) and 75 s (24 atoms, 64 k-points, cell with vacuum) on 16 vCPUs (AMD EPYC).", "r²SCAN+rVV10 single point (12 atoms, 704 k-points): 5 s on one H100 GPU.", "r²SCAN+rVV10 single point with band energies, 3 runs (24 atoms, 64 k-points, cell with vacuum): from 63 s (bands at 16 k-points) to 89 s (bands at 20 k-points) on 16 vCPUs (AMD EPYC), summing to 3.8 min.", "r²SCAN+rVV10 relaxation in a fixed cell, 3 runs (cell with vacuum): from 94 s (24 atoms, 30 k-points, 8 steps) to 3.9 min (48 atoms, 15 k-points, 7 steps) on 16 vCPUs (AMD EPYC), summing to 8.5 min.", "r²SCAN+rVV10 single point, 4 runs: from 57 s (24 atoms, 64 k-points, cell with vacuum) to 2.9 min (48 atoms, 40 k-points, cell with vacuum) on 16 vCPUs (AMD EPYC), summing to 7.6 min.", "Together these used 9.6 vCPU-hours and 5 s of an H100.", "These runs were for 4 cuts of its faces together."]}}